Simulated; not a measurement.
{"formula": "AcWO4Br", "space_group": "C2/m", "property": "refractive index and optical absorption", "method": {"name": "r²SCAN by independent particles, moved to HSE06's gap, without excitons, local fields, phonons or spin–orbit coupling", "program": "dft", "known_error": "In our tests on 54 crystals with direct gaps over 1.2 eV, it missed the refractive index measured below the gap by 3% on average, while Abbe numbers were about a quarter too high, and absorption near the edge was often only half the measured."}, "notes": ["If p, d or f levels of W form a band edge, spin–orbit coupling mixes them, which can brighten a weak or forbidden transition, though not one that parity forbids, and can shrink the spread between polarisations.", "The onsets share the error of HSE06's gap. In our tests on 35 oxides of early transition metals to which it gave over 4 eV, HSE06's gap was always wider than the measured one, mostly an edge of absorption, by 1.0 eV on average.", "Coordinates of k are in the reciprocal axes of the conventional cell.", "The remaining notes are on the crystal's structure and ground state.", "In a wide-gap oxide of Ti, V, Nb, Ta, Mo or W, the gap in r²SCAN is typically 0 to 15% below the measured edge of absorption, by our tests."], "caution": "Some of these results are doubtful; see the notes after them.", "structure": {"cell": {"a": 11.072, "b": 7.759, "c": 7.32, "beta": 105.61}, "sites": [["Ac", "4i", 0.2324, 0, 0.137], ["W", "4i", 0.3661, 0, 0.7422], ["O", "4i", 0.3003, 0, 0.4941], ["O", "4i", 0.4689, 0, 0.2066], ["O", "8j", 0.187, 0.3205, 0.1458], ["Br", "4i", 0.0213, 0, 0.7529]], "relaxed_in": "r²SCAN", "starting_structure": "a calculated one from the Alexandria database"}, "values": {"refractive_index_at_long_wavelengths": 1.86, "electronic_permittivity": 3.45, "refractive_index_at_589_nm": 1.89, "refractive_index_at_589_nm_by_polarisation": {"along b": 1.83, "nearly perpendicular to the ab plane": 1.91, "at 5° from a": 1.94}, "birefringence_at_long_wavelengths": 0.102, "birefringence_at_589_nm": 0.111, "abbe_number": 35, "onset_of_direct_absorption_at_1_per_μm_eV": 4.77, "onset_above_band_gap_eV": 0.7, "onset_of_direct_absorption_at_10_per_μm_eV": 5.55, "direct_absorption_at_589_nm_per_μm": 0, "efficiency_of_an_ideal_solar_cell_0.5_μm_thick_by_direct_absorption_percent": 0.0}, "ground_state": {"method": "r²SCAN", "program": "dft", "energy_above_hull_meV_per_atom": 0, "magnetic_order": "none"}, "notes_on_the_results": {"notes": ["Every transition is moved up by 0.79 eV, which makes the least direct gap 4.33 eV, as in HSE06. The band gap in HSE06 is 4.07 eV, and without phonons nothing is absorbed between the two.", "The transition across r²SCAN's least direct gap, at a point near k = (0, 0.25, 0), is weak: its Kane energy 2|p|²/m is 0.03 eV, as a mean over polarisations. The first transition at that point whose mean Kane energy is 1 eV or more lies 2.19 eV higher.", "Direct absorption that is under 1 per μm, but can still matter in a thick piece, begins at the least direct gap of 4.33 eV.", "Some polarisation reaches 1 per μm at 4.74 eV, and at 4.84 eV all of them do, a spread of 0.10 eV. The first polarisation lies at 41° from a and the last along b, 90° apart.", "Up to 11 eV, the mean ε₂, smoothed by 0.1 eV, has peaks of 0.72 at 5.6 eV, 5.1 at 6.8 eV, 4.6 at 9.4 eV and 4.3 at 10.6 eV.", "Spin–orbit coupling, which is left out, narrows the least direct gap by 0.07 eV, and may move the onsets by as much."]}, "run_times": {"this_property": ["HSE06 single point with band energies (14 atoms, 18 k-points, bands at 6 k-points): 21 s on 16 vCPUs (Intel Xeon).", "r²SCAN single point with independent-particle optics, 2 runs (14 atoms, 60 k-points): 49 s (1 k-point for the optics, 64 empty bands) and 14 min (92 empty bands, k·p interpolation between the k-points) on 4 vCPUs (Intel Xeon).", "Together these used 65 vCPU-minutes."]}}